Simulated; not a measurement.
{"formula": "Ga6Sn", "space_group": "P4/nbm", "property": "Mössbauer parameters", "of": {"nucleus": "119Sn"}, "method": {"name": "r²SCAN", "program": "dft", "known_error": "In our tests its isomer shifts missed 27 measured ones by 0.12 mm/s on average, and its splittings were typically a quarter off, and too large for tin(II)."}, "notes": ["The parameters are for atoms at rest. Velocities are for the γ ray of 23.87 keV. The splitting has the sign of eQVzz, for the excited level's tabulated quadrupole moment Q of −132 mb (Stone, IAEA, INDC(NDS)-0833, 2021).", "The isomer shift is against CaSnO₃ or SnO₂, from the density at the nucleus by a straight line that is fitted to the measured shifts of 27 sites. How well it ranks similar crystals hasn't been tested.", "Spin–orbit coupling is left out, which can move the gradients at and beside Sn. In our tests it moved some heavy elements' by next to nothing, and Bi's in Bi₂Se₃ by over half.", "The remaining notes are on the crystal's structure and ground state.", "r²SCAN puts grey tin, the reference for Sn, about 0.1 eV per atom too far below white tin, the metal (against the real difference in Mehl et al., arXiv:2010.07168). So a metal's formation energy can be about 0.1 eV too high for each Sn atom, as our fit to measured intermetallics also finds, with a wide scatter. That changes its energy above the hull only where elemental Sn is a competing phase."], "caution": "Some of these results are doubtful; see the notes after them.", "values": {"sites": {"Sn": {"isomer_shift_mm_per_s": 3.14, "quadrupole_splitting_mm_per_s": 0.1}}}, "structure": {"origin_choice": 2, "cell": {"a": 6, "c": 7.649}, "sites": [["Ga", "4g", 0.25, 0.25, 0.1663], ["Ga", "8m", 0.0843, 0.9157, 0.3581], ["Sn", "2c", 0.75, 0.25, 0]], "relaxed_in": "r²SCAN", "starting_structure": "a calculated one from the Alexandria database"}, "ground_state": {"method": "r²SCAN", "program": "dft", "energy_above_hull_meV_per_atom": 115, "magnetic_order": "none"}, "notes_on_the_results": {"notes": ["At Sn, a coarser mesh of k-points changes the quadrupole splitting by 0.03 mm/s.", "So its gradient, in 10²¹ V/m², isn't given as a value: Vzz = −1.26 along c and η = 0.", "By Löwdin's projections, Sn's valence shell holds 1.60 s and 1.88 p electrons, of which the p orbital along the axis of Vzz holds 0.63 electrons, and the two across it 0.63 each on average. These counts move charge from anions to cations, so they compare only between sites with like neighbours, and to about 0.03 electron. In our tests an imbalance of under 0.2 electron followed the gradient poorly. In a few test crystals an s electron was worth about +3.6 mm/s of shift, and a p electron −0.4."]}, "run_times": {"this_property": ["r²SCAN single point with electric field gradients (14 atoms, 720 k-points): 14 s on 16 vCPUs (AMD EPYC).", "r²SCAN single point with electric field gradients (14 atoms, 320 k-points): 33 s on 4 vCPUs (Intel Xeon).", "r²SCAN single point (14 atoms, 320 k-points): 61 s on 4 vCPUs (Intel Xeon).", "Together these used 10 vCPU-minutes."]}}